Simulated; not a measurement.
{"formula": "LuPb2", "space_group": "I4/mmm", "property": "plasma frequency and Fermi velocity", "method": {"name": "r²SCAN", "program": "Our DFT code and BoltzTraP2 26.3.1", "known_error": "In our tests on 28 metals, its plasma frequencies missed the measured ones by 13% in the median and were mostly too high, most of all in the magnets Fe and FeSn, at 1.7 and 2.6 times the measured."}, "notes": ["BoltzTraP2 interpolated the bands from 556 irreducible k-points. The sums over the Fermi surface are at 300 K, without spin–orbit coupling. The plasma frequency is Drude's, unscreened. All electrons are taken to have one mean free path λ, which isn't calculated. Correlations that make electrons heavier are left out."], "values": {"plasma_frequency_eV": 6.95, "rms_fermi_velocity_1e5_m_per_s": 7.78, "resistivity_times_mean_free_path_1e-16_ohm_m2": 8.27, "lowest_plasma_frequency_eV": 6.25, "highest_plasma_frequency_eV": 7.27, "resistivity_times_mean_free_path_along_best_axis_1e-16_ohm_m2": 7.64, "resistivity_times_mean_free_path_along_worst_axis_1e-16_ohm_m2": 9.92}, "structure": {"cell": {"a": 3.922, "c": 10.902}, "sites": [["Lu", "2a", 0, 0, 0], ["Pb", "4e", 0, 0, 0.3386]], "relaxed_in": "r²SCAN", "starting_structure": "a calculated one from the Materials Project"}, "ground_state": {"method": "r²SCAN", "program": "our DFT code", "energy_above_hull_meV_per_atom": 164, "magnetic_order": "none"}, "repeats": [{"of": "a sum over the Fermi surface", "report": ["Fermi surface at 300 K, on the structure that our DFT code relaxed, by BoltzTraP2 on VASP's bands in r²SCAN without spin–orbit coupling.", "The plasma frequency is 7.26 eV in the ab plane and 6.24 along c, with a root mean square of 6.93. The root-mean-square velocity is 7.75 × 10⁵ m/s. On its own k-mesh and at 300 K, this sum has 0.86 states per eV and atom at the Fermi level.", "With one mean free path for all electrons, the resistivity times that path is 7.64 × 10⁻¹⁶ Ω m² in the ab plane and 9.95 along c, with a harmonic mean of 8.28.", "Each run chooses its own uniform k-mesh, which here has 6,912 points, so part of any difference from another run may be the mesh's."], "run_times": {"this_calculation": ["BoltzTraP2, band interpolation and Boltzmann transport, 3 runs (3 atoms): from 12 s (6 bands, 556 irreducible k-points) to 15 s (6 bands, 210 irreducible k-points) on 4 vCPUs, summing to 42 s."]}}], "notes_on_the_results": {"notes": ["The plasma frequency is 7.27 eV in the ab plane and 6.25 along c, with a root mean square of 6.95. On their own k-mesh, these sums have 0.85 states per eV and atom at the Fermi level.", "The resistivity times λ is 7.64 × 10⁻¹⁶ Ω m² in the ab plane and 9.92 along c, with a harmonic mean of 8.27.", "The remaining notes are on the crystal's structure and ground state.", "The crystal lies 164 meV per atom above another structure of this formula, one built by analogy with a form of YPb₂, in space group Cmcm."]}, "run_times": {"this_property": ["Our DFT code, r²SCAN single point with band energies, 5 runs (3 atoms, 512 k-points): from 8 s (bands at 89 k-points) to 16 s (bands at 556 k-points) on 4 vCPUs (AMD EPYC), summing to 60 s.", "BoltzTraP2, band interpolation and Boltzmann transport, 3 runs (3 atoms): from 10 s (5 bands, 89 irreducible k-points) to 12 s (6 bands, 556 irreducible k-points) on 4 vCPUs (AMD EPYC), summing to 32 s.", "Together these used 6.1 vCPU-minutes."]}}